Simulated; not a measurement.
{"formula": "ThNAt", "space_group": "P4/nmm", "property": "refractive index and optical absorption", "method": {"name": "r²SCAN with spin–orbit coupling, by independent particles, with the shift that would give HSE06's gap without the coupling, and without excitons, local fields or phonons", "program": "dft", "known_error": "In our tests it missed 15 measured gaps of compounds of Tl, Pb or Bi by 0.4 eV on average, mostly too low, and eight refractive indices were 4% too high."}, "notes": ["Each transition is smeared by 0.1 eV, which limits how well an onset is placed.", "Local fields would lower the index and the absorption most for light polarised perpendicular to its layers. In our tests on four layered semiconductors, that index less the one within the layers was 0.2 to 0.6 too high, so a large birefringence may be half the real one, and a small one many times too small or of the wrong sign.", "The onsets rest on HSE06's gap, which is too narrow in such halides, and leave out excitons, which lower a real edge and so take back part of that error. In our tests on five, that gap lay from 1.5 eV under the measured edge of absorption to 0.3 above it.", "The remaining notes are on the crystal's structure and ground state.", "Nearly all the compounds of At from which the hull is built are copies of like elements' compounds, so a missing competing phase is likelier than usual.", "Spin–orbit coupling, left out unless a result names it, is strong in At. In our r²SCAN tests it raised four astatides' formation energies by 0.2 eV per At atom, lowered KAtF₄'s by as much, and narrowed the astatides' gaps by up to 0.9 eV.", "The gap in r²SCAN+rVV10 is typically 20 to 30% too narrow, by our tests.", "With spin–orbit coupling a gap in r²SCAN+rVV10 is usually too narrow, so it needn't be nearer the real one than the gap without."], "values": {"refractive_index_at_long_wavelengths": 2.51, "electronic_permittivity": 6.3, "refractive_index_at_589_nm": 2.66, "refractive_index_at_589_nm_by_polarisation": {"across c": 2.71, "along c": 2.54}, "birefringence_at_long_wavelengths": 0.142, "birefringence_at_589_nm": 0.176, "abbe_number": 13, "onset_of_direct_absorption_at_1_per_μm_eV": 3.32, "onset_above_band_gap_eV": 0.49, "onset_of_direct_absorption_at_10_per_μm_eV": 3.72, "direct_absorption_at_589_nm_per_μm": 0, "efficiency_of_an_ideal_solar_cell_0.5_μm_thick_by_direct_absorption_percent": 2.6}, "structure": {"origin_choice": 2, "cell": {"a": 4.134, "c": 9.618}, "sites": [["Th", "2c", 0.25, 0.25, 0.1169], ["N", "2a", 0.75, 0.25, 0], ["At", "2c", 0.25, 0.25, 0.6655]], "relaxed_in": "r²SCAN+rVV10", "starting_structure": "a guess, made by putting other elements into another crystal's structure, with its cell estimated from like compounds, by learned potentials and a fit to DFT's volumes"}, "ground_state": {"method": "r²SCAN+rVV10", "program": "dft", "energy_above_hull_meV_per_atom": 0, "magnetic_order": "none"}, "notes_on_the_results": {"notes": ["Every transition is moved up by 0.61 eV, which without the coupling would make the least direct gap 3.53 eV, as in HSE06. The coupling narrows r²SCAN's least direct gap by 0.71 eV, to 2.21 eV, which the shift makes 2.82 eV. It narrows r²SCAN's band gap by 0.71 eV, and the same change turns the 3.53 eV in HSE06 into 2.82 eV.", "Direct absorption that is under 1 per μm, but can still matter in a thick piece, begins at the least direct gap of 2.82 eV.", "Some polarisation reaches 1 per μm at 3.24 eV, and at 3.63 eV all of them do, a spread of 0.39 eV. By axis, it is first reached at 3.24 eV across c and 3.63 eV along c.", "Up to 10 eV, the mean ε₂, smoothed by 0.1 eV, has a peak of 10 at 5.5 eV.", "Sunlight (AM1.5G) offers 2.9 mA/cm² above the band gap of 2.82 eV, of which a film 500 nm thick on a mirror, with no reflection at its front, absorbs 1.2. With only the radiative loss of a perfect absorber with that gap, a film's efficiency would be 2.6%.", "Without the coupling, by the same functional and shift, absorption would reach 1 per μm at 4.06 eV, which is 0.53 eV above its band gap of 3.53 eV; the spread between polarisations would be 0.36 eV; the index at 589 nm would be 2.59; the Abbe number would be 17.2; a film's efficiency would be 0.1%.", "HSE06's own gap with the coupling is 2.71 eV, where this spectrum takes 2.82."]}, "run_times": {"this_property": ["r²SCAN single point, 2 runs (6 atoms): 8 s (64 k-points) and 22 s (256 k-points) on 4 vCPUs (Intel Xeon).", "r²SCAN single point with band energies, 2 runs (6 atoms, 64 k-points): 6 s (bands at 3 k-points) and 16 s (bands at 58 k-points) on 4 vCPUs (Intel Xeon).", "HSE06 single point with band energies (6 atoms, 64 k-points, bands at 1 k-point): 20 s on 16 vCPUs (Intel Xeon).", "r²SCAN+SOC single point with band energies (6 atoms, 64 k-points, with a search for the band edges over many further k-points): 58 s on 16 vCPUs (Intel Xeon).", "r²SCAN+SOC single point with independent-particle optics (6 atoms, 147 k-points, 18,375-point k-mesh for the optics, 108 empty bands): 41 min on 32 vCPUs (Intel Xeon).", "r²SCAN single point with independent-particle optics (6 atoms, 147 k-points, 18,375-point k-mesh for the optics, 54 empty bands): 2.4 min on 16 vCPUs (AMD EPYC).", "r²SCAN single point with independent-particle optics (6 atoms, 100 k-points, 54 empty bands, k·p interpolation between the k-points): 3.5 min on 4 vCPUs (Intel Xeon).", "Together these used 23 vCPU-hours."]}}